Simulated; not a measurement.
{"formula": "Y2NbMnSi2", "space_group": "P-4m2", "property": "magnetic moments under pressure", "method": {"name": "r²SCAN, from cells of slightly less and more volume with the shape and atoms relaxed, at 0 K", "program": "dft", "known_error": "In our tests of r²SCAN on three strongly magnetic metals, the net moment's fall with pressure was within 12% of the measured one in two of them, but three times too small in YFe₂, and in 29 crystals whose d ln m/d ln V was 1 or more, another meta-GGA found no magnetic order in half, and typically differed by a factor of two in the rest."}, "notes": ["The remaining notes are on the crystal's structure and ground state.", "r²SCAN can give a metal moments that are too large, or that the real one lacks, and can choose the wrong order."], "values": {"log_moment_slope_with_log_volume": 0.8, "hydrostatic_bulk_modulus_GPa": 93.3}, "structure": {"cell": {"a": 3.992, "c": 7.547}, "sites": [["Y", "2g", 0, 0.5, 0.3462], ["Nb", "1a", 0, 0, 0], ["Mn", "1b", 0.5, 0.5, 0], ["Si", "2g", 0, 0.5, 0.7699]], "relaxed_in": "r²SCAN", "starting_structure": "a calculated one from the Open Quantum Materials Database"}, "ground_state": {"method": "r²SCAN", "program": "dft", "energy_above_hull_meV_per_atom": 58, "magnetic_order": "ferromagnetic"}, "notes_on_the_results": {"notes": ["With 2% less and more volume (steps of 0.02 in ln V), and the shape and atoms relaxed, in the same magnetic order, the pressure changes by +1.95 and −1.79 GPa, which is a bulk modulus of 93.3 GPa. Each 1% of volume changes a by 0.32% and c by 0.36%.", "The integral of the spin density's size, which is 0.87 μB per atom, changes by −1.65% when squeezed and by +1.55% when stretched, so d ln m/d ln V is 0.80. The net moment changes by −0.055 and +0.053 μB per formula unit."]}, "run_times": {"this_property": ["r²SCAN relaxation in a fixed cell, 5 runs (6 atoms, 810 k-points, spin-polarised): from 8 s (1 step) to 41 s (4 steps) on 16 vCPUs, summing to 90 s."]}}